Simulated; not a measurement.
{"formula": "Y4Si2O7S3", "space_group": "I4_1/amd", "property": "point defect", "of": {"defect": "Si vacancy"}, "method": {"name": "HSE06 supercell at one k-point, with the atoms held where r²SCAN left them after a search in PBEsol, and corrected for its size", "program": "VASP 6.6.1, with our DFT code for the band gap and the permittivities, and pydefect 0.10.1 for the correction"}, "notes": ["Charges from +2 to −4 were calculated, in a supercell of 64 atoms whose images lie 10.7 Å apart. There, at one mean-value k-point, away from Γ, VASP relaxed 42 defect structures with PBEsol, and then, with r²SCAN, the best at each charge that the defect held. A relaxation stops, often at its first step in the second functional, once it is predicted to gain under 4 meV more in the first or 8 meV in the second, and that gain is counted. One that runs out of steps may have up to 50 meV left. The size correction (after Kumagai and Oba) uses a static permittivity of 16.4 to 19.5 by axis.", "Only the nearest neighbours are listed, so longer bonds may be left out.", "The remaining notes are on the crystal's structure and ground state.", "The gap in r²SCAN is typically 20 to 30% too narrow, by our tests."], "caution": "Some of these results are doubtful; see the notes after them.", "structure": {"origin_choice": 2, "cell": {"a": 11.674, "c": 13.638}, "sites": [["Y", "16g", 0.1718, 0.4218, 0.875], ["Y", "16h", 0, 0.0136, 0.3409], ["Si", "16h", 0, 0.1249, 0.0961], ["O", "8e", 0, 0.25, 0.1482], ["O", "16h", 0, 0.0178, 0.1738], ["O", "32i", 0.1224, 0.1089, 0.0415], ["S", "4a", 0, 0.75, 0.125], ["S", "4b", 0, 0.25, 0.375], ["S", "16f", 0.3535, 0, 0]], "relaxed_in": "r²SCAN", "starting_structure": "a measured one from the Crystallography Open Database"}, "values": {"host_band_gap_eV": 3.53, "stable_charges": null, "transition_levels": [{"charges": "0/-2", "above_valence_band_eV": null, "below_conduction_band_eV": null}, {"charges": "-2/-4", "above_valence_band_eV": 1.77, "below_conduction_band_eV": 1.76}]}, "ground_state": {"method": "r²SCAN", "program": "our DFT code", "energy_above_hull_meV_per_atom": 0, "magnetic_order": "none"}, "notes_on_the_results": {"notes": ["VASP then ran HSE06 on five of the defect's structures and on the perfect cell, with the atoms held. Those are the states that were stable in r²SCAN or might become so, and the hybrid hasn't tested any other charge. The valence-band top is the perfect cell's highest level, moved by r²SCAN's step from its k-point to the true top, and the gap of 3.5 eV is HSE06's by our DFT code.", "As the Fermi level rises through the gap, the defect's charge seems to go from 0 to −2, then −4. (0/−2) isn't settled: at a charge of −1, its hole might trap itself in so polar a crystal, and no distortion that would trap it was calculated. Whatever that state's energy, the charges 0 and −2 cross 0.91 eV above the valence-band top and 2.63 eV below the conduction-band bottom. The charge of 0 may not be stable at all, since the state at a charge of −1 may lie lower. (−2/−4) lies 1.77 eV above the valence-band top and 1.76 eV below the conduction-band bottom. It takes more than one electron at once (negative U), and there the charge −3 lies 0.53 eV higher. No positive state was found to be stable in the gap.", "Counting from the valence-band top, the study from r²SCAN's energies, in the same gap, has (0/−2) unsettled at 0.77 eV; (−2/−4) at 1.62 eV.", "At a charge of −4, its 4 nearest O (at first 1.63 Å away) move by 0.1 to 0.3 Å outwards. At a charge of −2, its 4 nearest O (at first 1.63 Å away) move by 0.1 to 0.8 Å outwards, and two S have formed a bond of 2.12 Å. At a charge of 0, one O atom nearby moves 1.9 Å, and then has 1 S at 1.69 Å, while one other O atom moves 1.5 Å away from the site, and 4 atoms have between them formed 2 O–S bonds of 1.70 Å.", "At a charge of +2 and 0 at least one starting structure didn't settle, or rearranged the whole cell, and is left out. At a charge of −2 or above, the vacancy's holes can bond the anions around it in many ways. So further starting structures brought those anions together, or moved one towards the empty site. The most promising new structures, if any, were also relaxed in r²SCAN, and count where it finds them clearly lower. A still lower one isn't ruled out. At a charge of +1, r²SCAN's own state would be stable. It is left out, since this method can't put a further hole's energy on the same footing as the trapped first one's, so the defect may well turn positive.", "The study in r²SCAN has these doubts, which the hybrid hasn't tested. With the Fermi level at the valence-band top, S on Si's site and a distant vacancy of S together cost 4.9 eV less, so there this vacancy may turn into such a pair.", "HSE06 often makes so wide a gap too narrow, by a few tenths of an eV or, in the widest, by over 2 eV, so levels may lie further from one edge or both than is given, and one just inside the true gap may be missed."], "on_the_method": {"known_error": "This sort of defect wasn't checked systematically, but donors' levels deeper than 0.1 eV were 0.3 eV from measured ones on average, and anion vacancies' 0.5 eV."}}, "run_times": {"this_property": ["Our DFT code, r²SCAN single point (64 atoms, 16 k-points): 24 s on 4 vCPUs (Intel Xeon 6975P-C).", "Our DFT code, HSE06 single point with band energies (64 atoms, 16 k-points, bands at 1 k-point): 4.5 min on 32 vCPUs (AMD EPYC).", "Our DFT code, r²SCAN single point with band energies (64 atoms, 3×3×3 k-mesh, bands at 4 k-points): 14 s on 16 vCPUs (AMD EPYC).", "Our DFT code, r²SCAN DFPT Γ-point phonons, permittivity and Born charges with their ground state (64 atoms, 16 k-points, further k-points of its own for the field's response): 3.7 min on 16 vCPUs (AMD EPYC).", "pydefect, finite-size charge corrections, 49 runs: 2 to 4 s each on 4 vCPUs, summing to 1.9 min.", "Its runs, timed or not, include those on the perfect crystal, and the semilocal search for the defect's structures."]}}